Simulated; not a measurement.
{"material": "amorphous Si₂₆Ti₁₂Ba₆Te₅₆ oxide", "family": "optical oxide films and glasses", "design": {"base": "Te", "second": "Ba", "second_percent": 6, "third": "Si", "third_percent": 26, "fourth": "Ti", "fourth_percent": 12}, "nominal_atomic_percent": {"Ba": 2.04, "O": 65.99, "Si": 8.84, "Te": 19.05, "Ti": 4.08}, "method": "One cell of this glass, which learned potentials quenched from the melt and DFT then relaxed. One cell's values scatter about the glass's. Springs kept the hot anions from pairing. So fast a quench leaves more disorder than a real glass has, and the composition may really crystallise or unmix. VASP then calculated the cells in r²SCAN+rVV10 at one k-point, without spin. A cell counts as relaxed if no force is over 0.15 eV/Å. A learned potential proposes how the ions follow a strain or a field, and directions in which it slides are pinned. That can leave one cell's modulus a fifth too high. The moduli are Voigt's averages, an upper bound. Neighbours are counted within 1.32 times the cation's usual distance to its three nearest anions, and their means are over the cations. The mean bond length averages each kind of bond's median. The formation energy is from the elements' crystals and molecules, whose runs had their own cutoff and k-meshes, with no correction. The electrons' responses are plain r²SCAN's. The spectrum is of independent electrons on a finer mesh, with the empty bands raised by HSE06's shift. Tauc's line is fitted where α is 30,000 to 200,000 per cm, and no gap is given where it ends well below the cells' lowest transitions. The index is at 633 nm, from ε∞ in a finite field, with that spectrum's dispersion.", "check_against_measurements": {"summary": "Against measurements on dense films and bulk glasses of oxides and oxynitrides, this method's mean error, and its root-mean-square error in a change, were: density 1% low and 5% (45 cases); Young's modulus 18% low and 21% (29 cases); index 1% high and 3% (34 cases); dielectric constant κ 3% low and 37% (76 cases); Tauc gap 13% low and 23% (31 cases, and 1 with no value). Over amorphous materials of all sorts, they were 1% high and 2% for 50 bond lengths, and 1% high and 13% for 53 coordination numbers. No formation energy or thermal conductivity was compared.", "properties": {"density": {"bar": "met", "least_change_taken_as_resolved": "12%"}, "Young's modulus": {"bar": "missed, with an error in a change of 21% (23% among films), against a bar of 11% and 64% for predicting no change", "least_change_taken_as_resolved": "26%"}, "refractive index": {"bar": "missed, with an error in a change of 4.1% among films, against a bar of 3.5% and 19% for predicting no change", "least_change_taken_as_resolved": "7%"}, "dielectric constant κ": {"bar": "missed, with an error in a change of 37% (45% among films), against a bar of 15% and 90% for predicting no change", "least_change_taken_as_resolved": "57%"}, "Tauc gap": {"bar": "missed, with an error in a change of 23%, against a bar of 9% and 39% for predicting no change", "least_change_taken_as_resolved": "26%"}, "mean bond length": {"bar": "missed, with an error in a change of 2.7% among films, against a bar of 2% and 22% for predicting no change", "least_change_taken_as_resolved": "4%"}, "mean coordination number": {"bar": "missed, with an error in a change of 13% (15% among films), against a bar of 10% and 69% for predicting no change", "least_change_taken_as_resolved": "17%"}}}, "atoms_in_the_cell": {"Ba": 2, "O": 66, "Si": 9, "Te": 19, "Ti": 4}, "density_g_per_cm3": 4.56, "youngs_modulus_gpa": 56.199, "mean_coordination": 4.441, "mean_bond_length_angstrom": 1.979, "formation_energy_ev_per_atom": -1.962, "static_dielectric_constant": 14.208, "refractive_index": 1.972, "tauc_gap_ev": 3.844, "bulk_modulus_gpa": 38.234, "shear_modulus_gpa": 22.39, "electronic_dielectric_constant": 3.713, "hse06_gap_between_levels_at_gamma_ev": 3.885, "failures": [], "structure_from_the_learned_potential": {"cubic_cell_side_angstrom": 11.386, "positions_angstrom": {"Ba": [[7.146, 5.095, 3.828], [1.388, 4.147, 11.336]], "O": [[9.73, 9.637, 4.51], [1.134, 5.231, 4.447], [10.957, 0.399, 8.611], [4.75, 4.164, 11.335], [3.332, 3.767, 4.699], [2.395, 10.428, 10.633], [0.581, 8.226, 4.847], [4.074, 8.629, 9.287], [11.083, 3.818, 2.628], [2.899, 11.293, 7.693], [10.986, 3.578, 9.108], [6.491, 2.579, 4.051], [3.224, 3.804, 9.378], [8.041, 2.511, 9.034], [9.657, 9.515, 1.672], [6.316, 4.872, 8.86], [6.673, 5.924, 1.253], [8.263, 4.553, 10.953], [1.422, 7.917, 9.354], [5.427, 2.168, 8.103], [7.655, 2.02, 6.379], [2.167, 10.445, 5.234], [7.805, 5.798, 6.468], [10.297, 5.399, 7.335], [4.796, 11.226, 4.899], [2.443, 3.392, 2.531], [9.763, 5.211, 4.764], [9.693, 7.578, 6.096], [10.593, 9.02, 10.32], [6.179, 1.952, 10.788], [7.804, 0.328, 4.245], [3.594, 1.739, 0.1], [4.164, 5.602, 7.926], [5.873, 4.045, 6.23], [3.013, 1.615, 5.587], [0.817, 9.776, 2.679], [5.592, 2.614, 1.784], [9.697, 0.018, 11.206], [3.191, 6.304, 10.6], [8.829, 10.205, 8.496], [1.604, 2.419, 7.662], [5.19, 6.321, 5.39], [1.084, 1.983, 4.204], [9.597, 2.189, 4.588], [1.39, 5.861, 1.992], [5.74, 6.942, 10.384], [10.807, 6.189, 10.883], [6.593, 9.366, 9.579], [6.978, 8.692, 1.075], [5.746, 8.865, 5.16], [5.711, 11.358, 2.498], [9.123, 5.017, 1.954], [9.51, 0.325, 6.417], [10.954, 9.681, 6.899], [6.192, 11.094, 7.089], [3.271, 7.826, 4.439], [3.533, 9.901, 2.894], [10.682, 0.746, 2.261], [1.504, 4.944, 7.4], [4.728, 0.001, 9.64], [3.473, 1.21, 3.14], [8.677, 7.551, 9.535], [8.644, 7.388, 3.136], [0.662, 1.537, 10.996], [5.614, 7.315, 3.122], [5.952, 7.54, 7.778]], "Si": [[9.379, 6.005, 6.143], [8.613, 1.152, 5.375], [2.712, 2.357, 4.014], [4.286, 11.223, 3.338], [5.654, 8.117, 9.246], [4.864, 7.645, 4.523], [10.049, 10.819, 7.634], [4.973, 2.587, 0.296], [10.64, 8.762, 5.551]], "Te": [[8.408, 9.204, 3.15], [2.732, 5.118, 3.316], [6.943, 1.425, 2.629], [6.39, 0.925, 9.17], [1.679, 0.595, 6.446], [11.374, 3.718, 7.295], [8.509, 9.362, 10.223], [4.82, 10.063, 6.413], [2.73, 8.332, 10.609], [5.574, 7.506, 1.155], [11.217, 10.592, 1.236], [8.145, 4.357, 9.027], [8.585, 6.161, 0.619], [3.142, 3.88, 7.482], [5.774, 2.185, 6.066], [11.047, 5.689, 3.189], [10.373, 1.486, 10.187], [10.818, 7.357, 9.401], [2.943, 0.681, 9.868]], "Ti": [[5.911, 5.826, 7.019], [2.009, 9.211, 3.983], [4.495, 5.26, 9.894], [10.923, 2.182, 3.359]]}}, "structure_relaxed_by_dft": {"cubic_cell_side_angstrom": 11.521, "positions_angstrom": {"Ba": [[7.196, 5.206, 3.916], [1.39, 4.18, 11.384]], "O": [[9.835, 9.723, 4.586], [1.046, 5.246, 4.489], [11.054, 0.359, 8.683], [4.81, 4.215, 11.42], [3.255, 3.835, 4.772], [2.57, 10.546, 10.761], [0.606, 8.38, 4.928], [4.173, 8.711, 9.394], [11.102, 3.8, 2.725], [2.96, 11.477, 7.778], [11.121, 3.611, 9.189], [6.528, 2.653, 4.055], [3.289, 3.862, 9.46], [8.12, 2.636, 9.068], [9.853, 9.584, 1.754], [6.407, 4.943, 8.94], [6.719, 6.035, 1.309], [8.241, 4.602, 11.085], [1.482, 8.09, 9.411], [5.524, 2.203, 8.127], [7.741, 2.115, 6.379], [2.18, 10.612, 5.345], [7.91, 5.885, 6.562], [10.41, 5.412, 7.39], [4.835, 11.386, 5.001], [2.436, 3.418, 2.587], [9.817, 5.26, 4.815], [9.868, 7.622, 6.15], [10.741, 9.088, 10.414], [6.25, 2.035, 10.821], [7.859, 0.381, 4.299], [3.688, 1.752, 0.048], [4.244, 5.638, 8.005], [5.943, 4.127, 6.273], [3.022, 1.655, 5.658], [0.855, 9.975, 2.786], [5.675, 2.617, 1.735], [9.888, 11.506, 11.34], [3.233, 6.385, 10.649], [8.941, 10.257, 8.616], [1.658, 2.472, 7.76], [5.28, 6.456, 5.482], [1.098, 1.957, 4.226], [9.798, 2.097, 4.718], [1.304, 5.799, 2.036], [5.805, 6.991, 10.508], [11.069, 6.27, 10.915], [6.722, 9.407, 9.728], [7.071, 8.77, 1.127], [5.799, 9.005, 5.226], [5.76, 0.018, 2.589], [9.137, 5.052, 1.984], [9.47, 0.267, 6.555], [11.037, 9.798, 6.96], [6.306, 11.234, 7.148], [3.311, 7.98, 4.553], [3.569, 10.07, 3.004], [10.819, 0.709, 2.293], [1.523, 4.988, 7.53], [4.841, 0.051, 9.692], [3.553, 1.269, 3.229], [8.837, 7.601, 9.646], [8.706, 7.509, 3.223], [0.655, 1.565, 11.048], [5.607, 7.414, 3.172], [6.049, 7.598, 7.899]], "Si": [[9.491, 6.059, 6.21], [8.695, 1.141, 5.456], [2.715, 2.389, 4.072], [4.335, 11.393, 3.43], [5.753, 8.181, 9.376], [4.902, 7.772, 4.606], [10.126, 10.911, 7.725], [5.054, 2.627, 0.244], [10.77, 8.855, 5.624]], "Te": [[8.553, 9.325, 3.199], [2.655, 5.147, 3.374], [6.986, 1.466, 2.673], [6.479, 0.997, 9.228], [1.727, 0.634, 6.552], [0.002, 3.765, 7.394], [8.658, 9.399, 10.319], [4.926, 10.219, 6.489], [2.797, 8.398, 10.67], [5.643, 7.638, 1.218], [11.378, 10.683, 1.312], [8.235, 4.467, 9.145], [8.589, 6.163, 0.64], [3.161, 3.93, 7.578], [5.865, 2.283, 6.1], [11.11, 5.671, 3.226], [10.504, 1.424, 10.279], [11.006, 7.449, 9.477], [3.037, 0.662, 9.975]], "Ti": [[5.991, 5.917, 7.11], [2.036, 9.373, 4.097], [4.572, 5.331, 9.987], [11.049, 2.134, 3.421]]}}, "run_times": ["melt and quench on the learned potential PET-MAD-S 1.6 (with VASP's single points, to correct its pressure), 6 runs (97 to 100 atoms): 4,916 to 11,024 s each on 4 vCPUs (AMD EPYC, Intel Xeon).", "r²SCAN+rVV10 relaxation in VASP, 6 runs (97 to 100 atoms): 637 to 5,976 s each on 16 vCPUs (AMD EPYC).", "r²SCAN response to a field in VASP, 4 runs (100 atoms): 1,182 to 2,744 s each on 16 vCPUs (AMD EPYC, Intel Xeon).", "r²SCAN+rVV10 force constants in VASP, 4 runs (100 atoms): 465 to 1,491 s each on 16 vCPUs (AMD EPYC, Intel Xeon).", "r²SCAN+rVV10 elastic constants in VASP, 6 runs (97 to 100 atoms): 882 to 1,397 s each on 16 vCPUs (AMD EPYC, Intel Xeon).", "HSE06 levels in VASP, 4 runs (100 atoms): 188 to 438 s each on 16 vCPUs (AMD EPYC, Intel Xeon).", "r²SCAN optical spectrum in VASP, 4 runs (100 atoms): 722 to 841 s each on 16 vCPUs (AMD EPYC, Intel Xeon)."]}